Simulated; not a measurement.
{"formula": "Bi2FeInO6", "space_group": "R3", "property": "magnetic ground state among collinear orders", "method": {"name": "r²SCAN+U (U = 2.5 eV on Fe)", "program": "dft", "known_error": "On oxides and halides with a U in our tests, it told rightly whether a magnet has a net moment or is an antiferromagnet in 158 of 184, missed measured ordered moments by 0.3 μB on average, and gave an order to 10 of 11 that really have none. Its competing phases and elements may have used one too. Put on one zero, their energies agreed within 0.13 meV per atom in nine of ten, but about one magnetic run in fifty ended in another state."}, "notes": ["The moments are spins alone, and a site's is that within a sphere whose radius is about 0.4 of its atom's shortest bond.", "A label such as O1 counts that element's sites, in the structure's order.", "The values with spin–orbit coupling rest on a further run, with no atom moved and the spins started along c. All the others leave it out.", "In our tests on oxides, the gap in r²SCAN with a U missed measured ones by 0.5 eV on average, and was about as often too wide as too narrow."], "caution": "Some of these results are doubtful; see the notes after them.", "values": {"magnetic_order": "antiferromagnetic", "kind_of_order_is_decided_in_this_method": true, "net_moment_μB_per_formula_unit": 0.0, "site_moments_μB": {"Fe": [3.96, -3.96], "O1": [0.11, -0.11], "O2": [0.06, -0.06]}, "with_spin_orbit": {"sizes_of_spin_moments_μB": {"Fe": 3.96}}, "without_it_on_the_same_k_points": {"sizes_of_spin_moments_μB": {"Fe": 3.96}}, "list_of_orders": [{"order": "the ground state's order (spins opposed in 2/3 of the Fe–Fe pairs at 5.73 Å and 2/3 at 5.80 Å)", "energy_meV_per_magnetic_atom": -13.8}, {"order": "spins opposed in 2/3 of the Fe–Fe pairs at 5.73 Å and 1/3 at 5.80 Å", "energy_meV_per_magnetic_atom": -10.4}, {"order": "spins opposed in none of the Fe–Fe pairs at 5.73 Å and all at 5.80 Å", "energy_meV_per_magnetic_atom": -8.5}, {"order": "parallel spins", "energy_meV_per_magnetic_atom": 0}]}, "structure": {"cell": {"a": 5.732, "c": 14.276}, "sites": [["Bi", "3a", 0, 0, 0], ["Bi", "3a", 0, 0, 0.4986], ["Fe", "3a", 0, 0, 0.2174], ["In", "3a", 0, 0, 0.7186], ["O", "9b", 0.0976, 0.3484, 0.2776], ["O", "9b", 0.0997, 0.7285, 0.7812]], "relaxed_in": "r²SCAN+U (U = 2.5 eV on Fe)", "starting_structure": "a calculated one from the Alexandria database"}, "ground_state": {"method": "r²SCAN+U", "program": "dft", "energy_above_hull_meV_per_atom": 38}, "notes_on_the_results": {"notes": ["By their coarse meshes of k-points, the list's energies can be several meV off.", "Spins are opposed in 2/3 of the Fe–Fe pairs at 5.73 Å and in 2/3 at 5.80 Å. The spins form alternating (012) layers, 4.1 Å apart.", "This is the lowest state found from five collinear starts. The list's distances and energies, per Fe, are from rougher runs with fewer k-points, on the structure relaxed from parallel spins. With the full k-points, and relaxed only where that promised a gain, this state lies 13.8 meV per Fe below parallel spins. Relaxing this order promised next to no gain, so its structure is the one to which the parallel start relaxed. The list leaves out the state without moments, which lies at +2934."]}}